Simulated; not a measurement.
{"formula": "V12MnSi3", "space_group": "Pmmm", "property": "magnetic moments under pressure", "method": {"name": "r²SCAN, from cells of slightly less and more volume with the shape and atoms relaxed, at 0 K", "program": "dft", "known_error": "In our tests of r²SCAN on three strongly magnetic metals, the net moment's fall with pressure was within 12% of the measured one in two of them, but three times too small in YFe₂, and in 29 crystals whose d ln m/d ln V was 1 or more, another meta-GGA found no magnetic order in half, and typically differed by a factor of two in the rest."}, "notes": ["The remaining notes are on the crystal's structure and ground state.", "r²SCAN can give a metal moments that are too large, or that the real one lacks, and can choose the wrong order."], "structure": {"cell": {"a": 4.675, "b": 4.669, "c": 9.362}, "sites": [["V", "2m", 0, 0.2524, 0], ["V", "2n", 0, 0.2471, 0.5], ["V", "2s", 0.5, 0, 0.1202], ["V", "2s", 0.5, 0, 0.3711], ["V", "4x", 0.2541, 0.5, 0.2485], ["Mn", "1f", 0.5, 0.5, 0], ["Si", "1h", 0.5, 0.5, 0.5], ["Si", "2q", 0, 0, 0.2512]], "relaxed_in": "r²SCAN", "starting_structure": "a calculated one from the Alexandria database"}, "values": {"log_moment_slope_with_log_volume": 7.01, "hydrostatic_bulk_modulus_GPa": 185}, "ground_state": {"method": "r²SCAN", "program": "dft", "energy_above_hull_meV_per_atom": 14, "magnetic_order": "ferrimagnetic"}, "notes_on_the_results": {"notes": ["With 2% less and more volume (steps of 0.02 in ln V), and the shape and atoms relaxed, in the same magnetic order, the pressure changes by +3.83 and −3.58 GPa, which is a bulk modulus of 185 GPa. Each 1% of volume changes a by 0.34%, b by 0.31% and c by 0.35%.", "The integral of the spin density's size, which is 0.32 μB per atom, changes by −15.86% when squeezed and by +12.20% when stretched, so d ln m/d ln V is 7.01. The net moment changes by −0.107 and +0.066 μB per formula unit."]}, "run_times": {"this_property": ["r²SCAN relaxation in a fixed cell, 8 runs (16 atoms, 448 k-points, spin-polarised): from 38 s (3 steps) to 4.3 min (6 steps) on 16 vCPUs, summing to 12 min."]}}